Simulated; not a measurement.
{"formula": "AgScSe2", "space_group": "P-3m1", "property": "point defect", "of": {"defect": "Sr on Ag's site"}, "method": {"name": "HSE06 supercell at one k-point, with the atoms held where r²SCAN left them after a search in PBEsol, and corrected for its size", "program": "VASP 6.6.1, with our DFT code for the band gap and the permittivities, and pydefect 0.10.1 for the correction"}, "notes": ["Charges from +1 to −1 were calculated, in a supercell of 48 atoms whose images lie 10.2 Å apart. There, at one mean-value k-point, away from Γ, VASP relaxed ten defect structures with PBEsol, and then, with r²SCAN, the best at each charge that the defect held. A relaxation stops, often at its first step in the second functional, once it is predicted to gain under 4 meV more in the first or 8 meV in the second, and that gain is counted. One that runs out of steps may have up to 50 meV left. The size correction (after Kumagai and Oba) uses a static permittivity of 16 to 27 by axis.", "Only the nearest neighbours are listed, so longer bonds may be left out.", "A shallow level's depth isn't the hybrid's own, since the model takes its mass and permittivity from the study in r²SCAN.", "The remaining notes are on the crystal's structure and ground state.", "r²SCAN puts Cu's and Ag's filled d levels too high, so such a compound's gap is typically 0.6 to 1.1 eV too narrow, and can close."], "caution": "Some of these results are doubtful; see the notes after them.", "values": {"host_band_gap_eV": 1.52, "stable_charges": [1, 0], "transition_levels": [{"charges": "+1/0", "above_valence_band_eV": 1.5, "below_conduction_band_eV": 0.02, "kind": "shallow donor"}]}, "structure": {"cell": {"a": 3.896, "c": 6.627}, "sites": [["Ag", "1a", 0, 0, 0], ["Sc", "1b", 0, 0, 0.5], ["Se", "2d", "1/3", "2/3", 0.2683]], "relaxed_in": "r²SCAN", "starting_structure": "a calculated one from the Materials Project"}, "ground_state": {"method": "r²SCAN", "program": "our DFT code", "energy_above_hull_meV_per_atom": 0, "magnetic_order": "none"}, "notes_on_the_results": {"notes": ["VASP then ran HSE06 on two of the defect's structures and on the perfect cell, with the atoms held. Those are the states that were stable in r²SCAN or might become so, and the hybrid hasn't tested any other charge. The valence-band top is the perfect cell's highest level, moved by r²SCAN's step from its k-point to the true top, and the gap of 1.5 eV is HSE06's by our DFT code.", "As the Fermi level rises through the gap, the defect's charge goes from +1 to 0. (+1/0) is shallow: no deeper state of its electron was found, and a hydrogen-like model with a calculated band mass of 0.6 free-electron masses binds it by roughly 0.016 eV. No negative state was found to be stable in the gap.", "Counting from the valence-band top, the study from r²SCAN's energies, in the same gap, has (+1/0) shallow, about 0.016 eV from the conduction-band bottom by a hydrogen-like model.", "At a charge of +1, it has 6 Se at 2.93 Å and 2 Sc at 3.54 Å, where Ag had 6 Se at 2.87 Å and 2 Sc at 3.31 Å.", "At a charge of −1 the extra electrons spread widely from each of the search's usual starting structures that settled in PBEsol, whose conduction band lies too low. A DX centre isn't ruled out."], "on_the_method": {"known_error": "Twenty donors' levels were 0.13 eV from measured ones on average, but the eight deeper than 0.1 eV were 0.3 off and the worst 1.2."}}, "run_times": {"this_property": ["Our DFT code, r²SCAN single point (4 atoms, 144 k-points): 5 s on 4 vCPUs (AMD EPYC).", "Our DFT code, HSE06 single point with band energies (4 atoms, 196 k-points, bands at 3 k-points): 34 s on 16 vCPUs (AMD EPYC).", "Our DFT code, r²SCAN single point with band energies (4 atoms, 243 k-points, bands at 4 k-points): 5 s on 4 vCPUs (AMD EPYC).", "Our DFT code, r²SCAN DFPT Γ-point phonons, permittivity and Born charges with their ground state (4 atoms, 196 k-points, 405-point k-mesh for the density and further k-points of its own for the field's response): 72 s on 4 vCPUs (AMD EPYC).", "pydefect, finite-size charge corrections, 10 runs: 2 to 3 s each on 4 vCPUs (AMD EPYC), summing to 24 s.", "Its runs, timed or not, include those on the perfect crystal, and the semilocal search for the defect's structures."]}}